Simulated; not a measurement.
{"material": "amorphous SiO₂/largely crystalline HfO₂ with an oxide layer of 50% Tm and 50% Y", "family": "dipole layers between amorphous silica and largely crystalline hafnia", "design": {"dopant": "Y", "codopant": "Tm", "share": 50}, "added_cations_1e14_per_cm2": {"Tm": 3.63, "Y": 3.63}, "method": "Learned potentials made this structure. NEP89 quenched the two films, and PET-MAD relaxed them, and then, with every mass set to 25 u, melted the middle of the stack at 5000 K, held it at 3200 K for 4.5 ps, cooled it to 1400 K in 9 ps and then to 100 K, and relaxed it. r²SCAN in our DFT code at 500 eV (PAW, Γ point, dipole correction) then relaxed it for up to 12 steps, towards 0.12 eV/Å. Atoms tagged 0 stayed where the potentials put them, and those tagged 2 moved as one body. The undoped stacks' and crystalline oxides' values were calculated beforehand in our DFT code, with the same PAW files. A threshold shift is the vacuum step of a blank, which is the same stack with a layer of HfO₂, less this stack's. The learned potential is poor for open 4f shells, so it melted Lu in place of Tm, and only the DFT relaxation tells the two apart. There Tm is trivalent, with its 4f electrons held in the core, so their levels are left out of the gap.", "check_against_measurements": "This method missed its check: for six elements, differences between mean shifts were 0.32 V off, where 0.25 was allowed and predicting no change gives 0.44. That supports a large change's direction, and not its size. The other quantities are unchecked. No measured shift was compared for Tm. Measured with Y alone, in other stacks: −0.14 V for 0.1 nm of its oxide, and −0.22 V for 0.7 nm (Zheng et al., IEEE Transactions on Electron Devices, 2022).", "limits": "There is no silicon channel, gate metal or fixed charge, and the layer was put at the interface by hand. The potentials have no explicit long-range electrostatics. PET-MAD's energies favour large dipoles more than r²SCAN's do, so it probably exaggerates differences between layers. The slab's free faces can set its gap. The melt's height is fixed by an assumed volume for each oxide, which the added thickness mostly repeats.", "note": "This is one small glass. Its step scatters from glass to glass by 0.6 to 1.2 V, depending on the layer, so only the mean of many is a prediction. A state's shares are as our DFT code divides it among the atoms, and another division would give other shares.", "caution": "Some of these results are doubtful; see the notes after them.", "zero_of_the_shifts": "The blank only adds HfO₂ to HfO₂, which should shift nothing, yet its vacuum step lies 0.26 ± 0.05 V from that of the stack with no layer, for an unknown cause. So the zero of these shifts is unsure by about that much, and those from the blank were mostly more negative than the measured ones.", "threshold_shift_of_all_cells_V": {"mean": -0.305, "standard_error": 0.077, "cells": 127, "mean_from_the_stack_with_no_layer": -0.043}, "r2SCAN": {"vacuum_step_hafnia_less_silica_eV": 0.07, "slab_gap_eV": 2.329, "highest_filled_state_shares": {"O": 0.94, "Si": 0.0, "Hf": 0.05, "Tm": 0.01, "Y": 0.0}, "lowest_empty_state_shares": {"O": 0.48, "Si": 0.52, "Hf": 0.0, "Tm": 0.0, "Y": 0.0}, "threshold_shift_V": -1.928, "largest_force_left_eV_per_angstrom": 0.103, "dopants": {"Tm": {"effective_coordination_number": 5.37, "oxygen_bond_angstrom": 2.213, "share_of_its_oxygens_on_Si": 0.11, "share_of_its_oxygens_on_Hf": 0.89}, "Y": {"effective_coordination_number": 5.37, "oxygen_bond_angstrom": 2.258, "share_of_its_oxygens_on_Si": 0.2, "share_of_its_oxygens_on_Hf": 0.75}}, "Si_O_Si_bridges": 44, "oxygens_on_one_Si": 7, "O_O_bonds": 0}, "structure_from_the_learned_potentials": {"cell_angstrom": [10.5, 10.5, 29.0], "elements": "O O Si O Si O O O O O Si Si O O O O O O O Si O O Si O O O O O Si O O O O Si O Si O Si O O Si O O O Si O O O Si O Si Si Si Si Si O O O O O O O O O Si Si Si Si O Si O Si Hf O O O Hf Hf O O O O O O Hf Hf O O O O O O O O O O O O O O O Hf Hf O O Hf Hf O O Hf Hf O O O Hf O O Hf Hf Hf O Hf O O O O O Hf O O Hf Hf O Hf O O O O Hf Hf O O Hf Hf O O O Tm O O Tm Y O O O Y O O Y O Y Tm Tm O", "tags": "00010011011110000011101100110101000001010110010010111111110011111000000011221221212122212111122122222211211112222122112211212112221121111212111211111111111111111111", "positions_angstrom": [[3.497, 2.172, 6.183], [4.709, 10.22, 8.51], [0.591, 2.062, 8.545], [7.428, 2.546, 9.337], [2.102, 1.363, 6.193], [1.678, 7.81, 5.085], [0.744, 2.276, 10.112], [4.602, 4.939, 15.373], [9.574, 1.588, 8.201], [8.83, 0.38, 10.294], [6.867, 4.023, 9.715], [9.099, 4.614, 11.923], [5.472, 3.998, 10.56], [1.025, 2.388, 5.528], [9.637, 4.157, 6.276], [4.038, 8.484, 5.737], [7.383, 0.137, 8.152], [5.687, 0.768, 6.343], [5.256, 8.385, 10.255], [4.145, 4.744, 11.149], [9.633, 8.866, 12.122], [10.448, 8.305, 8.818], [4.552, 1.022, 9.528], [8.051, 4.687, 10.627], [1.365, 6.654, 7.466], [8.922, 6.267, 7.897], [7.868, 7.69, 9.915], [2.409, 7.995, 9.715], [2.509, 8.99, 5.843], [9.246, 7.479, 15.917], [2.26, 10.498, 5.318], [3.109, 1.106, 10.292], [4.19, 7.248, 8.114], [8.236, 1.189, 9.02], [9.948, 6.637, 5.55], [6.011, 10.142, 7.484], [7.526, 5.428, 5.856], [3.99, 7.531, 9.68], [5.747, 3.474, 6.258], [5.235, 10.385, 13.332], [4.978, 2.168, 6.798], [4.208, 4.977, 12.754], [0.133, 4.534, 11.297], [4.911, 2.234, 8.441], [9.001, 5.64, 6.405], [7.208, 9.462, 11.712], [5.216, 6.1, 6.218], [1.629, 1.094, 7.742], [1.292, 3.457, 11.082], [0.963, 3.523, 7.905], [6.599, 8.106, 11.121], [9.076, 7.45, 8.952], [5.485, 1.135, 12.4], [2.724, 1.289, 11.898], [8.735, 10.11, 11.725], [4.086, 6.198, 10.508], [6.365, 7.076, 12.319], [1.704, 2.536, 12.372], [6.573, 4.87, 8.311], [2.074, 9.091, 7.396], [8.793, 0.707, 12.896], [5.615, 0.937, 10.753], [8.896, 3.305, 12.843], [6.613, 2.169, 12.898], [8.12, 2.045, 13.501], [6.244, 4.941, 6.704], [4.938, 7.596, 6.746], [1.471, 7.997, 8.391], [6.199, 8.6, 7.018], [1.042, 6.544, 5.867], [1.518, 5.007, 5.583], [0.704, 3.779, 6.303], [7.479, 7.644, 16.826], [8.107, 1.937, 15.1], [6.431, 6.472, 22.099], [9.931, 3.95, 21.91], [6.376, 6.367, 19.66], [8.181, 5.357, 22.392], [8.177, 9.236, 23.845], [9.668, 10.005, 15.611], [6.431, 3.948, 21.908], [8.182, 5.698, 20.356], [2.931, 6.472, 22.101], [9.669, 9.956, 18.248], [4.68, 5.358, 22.391], [1.179, 0.11, 22.377], [8.184, 6.797, 23.912], [0.737, 2.78, 19.944], [9.93, 1.229, 22.091], [10.366, 7.546, 18.552], [4.702, 0.272, 20.34], [9.028, 5.914, 12.808], [6.616, 4.464, 18.657], [4.678, 9.237, 23.849], [4.681, 6.797, 23.915], [4.587, 5.387, 20.279], [6.428, 9.2, 21.896], [4.679, 3.983, 23.861], [9.931, 6.475, 22.09], [4.678, 1.542, 23.906], [9.931, 9.203, 21.894], [6.431, 7.947, 23.482], [5.165, 6.465, 14.076], [7.005, 1.372, 18.236], [2.931, 9.198, 21.895], [3.096, 6.834, 19.898], [9.465, 8.686, 19.794], [1.533, 5.336, 20.218], [0.936, 10.45, 20.271], [1.18, 5.358, 22.39], [9.931, 7.945, 23.477], [1.181, 3.984, 23.862], [1.18, 1.541, 23.908], [3.202, 6.126, 17.982], [2.931, 7.946, 23.482], [2.93, 1.224, 22.09], [7.135, 9.546, 16.836], [2.66, 3.271, 19.735], [9.931, 2.691, 23.49], [6.43, 2.69, 23.488], [10.254, 4.837, 17.62], [8.513, 0.71, 16.625], [8.179, 3.983, 23.864], [1.921, 9.846, 16.361], [2.929, 3.948, 21.906], [2.465, 1.432, 18.663], [2.314, 8.394, 18.963], [4.679, 0.108, 22.376], [1.176, 6.796, 23.912], [6.43, 1.225, 22.093], [9.951, 1.288, 19.506], [1.404, 5.282, 16.834], [8.18, 1.541, 23.91], [3.012, 10.222, 19.441], [7.638, 7.996, 19.065], [4.608, 2.947, 19.291], [2.561, 3.782, 17.778], [1.179, 9.236, 23.848], [0.225, 8.701, 16.789], [8.18, 0.111, 22.376], [6.82, 7.09, 14.982], [5.87, 6.63, 17.614], [6.611, 2.751, 19.618], [2.93, 2.69, 23.486], [4.89, 7.842, 19.873], [2.336, 10.464, 12.64], [1.492, 7.189, 16.18], [9.896, 4.56, 19.632], [10.071, 1.771, 17.498], [4.081, 2.043, 12.515], [4.73, 4.625, 17.563], [6.22, 9.847, 19.046], [4.315, 9.818, 17.912], [8.344, 10.487, 20.29], [1.587, 3.948, 15.368], [8.685, 7.7, 13.744], [4.06, 7.911, 14.741], [3.268, 1.688, 15.29], [3.388, 10.159, 14.468], [2.73, 4.08, 10.651], [3.458, 8.081, 16.947], [3.301, 3.5, 14.253], [1.696, 1.886, 16.738], [8.618, 2.786, 19.904]]}, "structure_after_r2SCAN": {"cell_angstrom": [10.5, 10.5, 29.0], "elements": "O O Si O Si O O O O O Si Si O O O O O O O Si O O Si O O O O O Si O O O O Si O Si O Si O O Si O O O Si O O O Si O Si Si Si Si Si O O O O O O O O O Si Si Si Si O Si O Si Hf O O O Hf Hf O O O O O O Hf Hf O O O O O O O O O O O O O O O Hf Hf O O Hf Hf O O Hf Hf O O O Hf O O Hf Hf Hf O Hf O O O O O Hf O O Hf Hf O Hf O O O O Hf Hf O O Hf Hf O O O Tm O O Tm Y O O O Y O O Y O Y Tm Tm O", "tags": "00010011011110000011101100110101000001010110010010111111110011111000000011221221212122212111122122222211211112222122112211212112221121111212111211111111111111111111", "positions_angstrom": [[3.497, 2.172, 6.183], [4.709, 10.22, 8.51], [0.591, 2.062, 8.545], [7.434, 2.547, 9.29], [2.102, 1.363, 6.193], [1.678, 7.81, 5.085], [0.78, 2.196, 10.108], [4.955, 4.706, 15.199], [9.574, 1.588, 8.201], [8.804, 0.33, 10.244], [6.92, 4.024, 9.703], [9.202, 4.611, 11.895], [5.529, 3.983, 10.529], [1.025, 2.388, 5.528], [9.637, 4.157, 6.276], [4.038, 8.484, 5.737], [7.383, 0.137, 8.152], [5.687, 0.768, 6.343], [5.257, 8.392, 10.279], [4.179, 4.71, 11.073], [9.905, 8.91, 11.931], [10.448, 8.305, 8.818], [4.602, 1.009, 9.525], [8.149, 4.627, 10.588], [1.365, 6.654, 7.466], [8.922, 6.267, 7.897], [7.828, 7.669, 9.832], [2.416, 8.009, 9.708], [2.509, 8.99, 5.843], [9.647, 7.071, 15.733], [2.26, 10.498, 5.318], [3.173, 1.026, 10.293], [4.19, 7.248, 8.114], [8.236, 1.189, 9.02], [9.948, 6.637, 5.55], [6.011, 10.142, 7.484], [7.526, 5.428, 5.856], [3.996, 7.536, 9.684], [5.747, 3.474, 6.258], [5.492, 10.338, 13.253], [4.978, 2.168, 6.798], [4.262, 4.914, 12.666], [0.236, 4.422, 11.303], [4.911, 2.234, 8.441], [9.001, 5.64, 6.405], [7.391, 9.25, 11.793], [5.216, 6.1, 6.218], [1.629, 1.094, 7.742], [1.383, 3.338, 11.091], [0.963, 3.523, 7.905], [6.638, 8.021, 11.08], [9.088, 7.445, 8.951], [5.642, 1.102, 12.333], [2.844, 1.162, 11.91], [8.857, 10.054, 11.657], [4.044, 6.145, 10.41], [6.339, 6.828, 12.077], [1.81, 2.393, 12.355], [6.573, 4.87, 8.311], [2.074, 9.091, 7.396], [8.92, 0.71, 12.768], [5.735, 0.888, 10.687], [8.96, 3.367, 12.914], [6.741, 2.173, 12.825], [8.243, 2.007, 13.454], [6.244, 4.941, 6.704], [4.938, 7.596, 6.746], [1.471, 7.997, 8.391], [6.199, 8.6, 7.018], [1.042, 6.544, 5.867], [1.518, 5.007, 5.583], [0.704, 3.779, 6.303], [7.868, 7.196, 16.612], [8.248, 1.71, 15.03], [6.826, 5.987, 21.828], [10.326, 3.464, 21.638], [6.797, 5.905, 19.41], [8.575, 4.872, 22.12], [8.571, 8.751, 23.574], [9.887, 9.584, 15.253], [6.826, 3.463, 21.637], [8.579, 5.233, 20.1], [3.325, 5.986, 21.83], [10.0, 9.535, 17.946], [5.075, 4.873, 22.12], [1.574, -0.376, 22.106], [8.578, 6.312, 23.64], [1.103, 2.318, 19.64], [10.324, 0.744, 21.82], [10.854, 7.159, 18.274], [5.091, -0.168, 20.065], [9.173, 6.022, 12.588], [6.994, 4.001, 18.42], [5.073, 8.752, 23.578], [5.075, 6.311, 23.644], [4.975, 4.961, 19.997], [6.822, 8.715, 21.625], [5.073, 3.498, 23.59], [10.325, 5.989, 21.818], [5.073, 1.056, 23.635], [10.325, 8.718, 21.623], [6.826, 7.462, 23.211], [5.489, 6.261, 13.905], [7.38, 0.913, 18.005], [3.325, 8.713, 21.624], [3.518, 6.468, 19.681], [9.92, 8.268, 19.523], [1.927, 4.888, 19.948], [1.277, 9.976, 19.968], [1.574, 4.872, 22.119], [10.325, 7.46, 23.206], [1.576, 3.498, 23.591], [1.574, 1.056, 23.637], [3.576, 5.762, 17.777], [3.325, 7.461, 23.211], [3.324, 0.739, 21.819], [7.503, 9.095, 16.638], [3.015, 2.891, 19.506], [10.325, 2.205, 23.218], [6.824, 2.205, 23.217], [10.555, 4.446, 17.393], [8.77, 0.318, 16.401], [8.574, 3.498, 23.593], [2.212, 9.601, 16.174], [3.323, 3.462, 21.635], [2.835, 1.078, 18.379], [2.756, 8.018, 18.727], [5.073, -0.377, 22.105], [1.57, 6.311, 23.641], [6.824, 0.739, 21.822], [10.288, 0.845, 19.249], [1.707, 5.025, 16.708], [8.574, 1.056, 23.639], [3.411, 9.878, 19.101], [8.079, 7.517, 18.811], [4.957, 2.524, 19.025], [2.884, 3.466, 17.563], [1.573, 8.751, 23.577], [0.596, 8.379, 16.526], [8.574, -0.374, 22.105], [7.19, 6.904, 14.722], [6.261, 6.179, 17.366], [6.952, 2.299, 19.392], [3.325, 2.205, 23.215], [5.324, 7.417, 19.578], [2.551, 10.327, 12.664], [1.903, 6.897, 15.949], [10.266, 4.088, 19.399], [10.336, 1.357, 17.238], [4.217, 1.958, 12.436], [5.085, 4.224, 17.358], [6.621, 9.358, 18.834], [4.713, 9.454, 17.607], [8.73, 10.003, 20.023], [1.842, 3.742, 15.215], [9.096, 7.795, 13.697], [4.428, 7.718, 14.562], [3.56, 1.516, 15.161], [3.708, 9.964, 14.442], [2.801, 3.96, 10.604], [3.877, 7.667, 16.741], [3.578, 3.362, 14.149], [1.95, 1.668, 16.547], [8.957, 2.322, 19.679]]}, "notes_on_the_results": {"known_limit": "Where our DFT code holds a lanthanide's 4f shell in the core, it uses pslibrary's PAW files with an added f projector. That projector was set by agreement with VASP, so a repeat in VASP isn't wholly independent. "}, "run_times": ["melt and quench of 2 cells with the learned potential PET-MAD, 64 runs (164 atoms): 2,358 to 5,002 s each on 4 vCPUs (AMD EPYC, Intel Xeon).", "r²SCAN relaxation in our DFT code, 128 runs (164 atoms): 153 to 1,364 s each on 16 vCPUs (AMD EPYC, Intel Xeon).", "HSE06 single point in our DFT code, 4 runs (164 atoms): 832 to 1,126 s each on 16 vCPUs (AMD EPYC, Intel Xeon)."]}